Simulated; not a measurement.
{"material": "Pm-3m LaSn₃(110) on Pm-3m BaNbO₃(110)", "family": "joints between two conductors", "design": {"substrate": "BaNbO3", "film": "LaSn3", "fit": 1}, "method": "One abrupt interface between two stoichiometric slabs in vacuum, at 0 K, with the film strained to the substrate. Indices are on the axes of each space group's standard setting. Each crystal was relaxed beforehand in r²SCAN+rVV10 in VASP. The learned potential PET-MAD ranked its faces and endings, and with D3 chose the arrangement, and but for magnetic metals and some other magnets set the film's thinning and inner displacements and each slab's far face, which DFT holds as they are. r²SCAN+rVV10 in our DFT code (PAW, 480 eV, dipole correction) relaxed up to 6 Å on each side of the interface, and the same atoms of each slab alone, for up to three pairs of endings. The values are those of the pair with the highest work of separation less the cost of its two cuts, which is the potential's less what the bare slabs gain in DFT.", "check_against_measurements": {"summary": "The works were compared with published values for 30 pairs. The 6 pairs of solid elements, whose values rest on estimated surface energies, were 0.27 J/m² off (root mean square), but the 24 of a metal on a carbide, nitride or boride, mostly measured as liquid drops and then raised by 28% (the median by which the solid metals' calculated surface energies exceed their liquids' measured surface tensions), were 1.3 J/m² too high on average, and their differences hardly beat predicting none (1.15 against 1.26 J/m²). The work functions of 41 faces, nearly all of elements, were 0.31 eV off, and 0.11 eV too low on average. Works between other compounds, and the distance, are unchecked. About a fifth of the library was added after this comparison: most of its magnets, ordered alloys and semimetals, every crystal of over 24 atoms, and those with Pr, Nd or a noble gas.", "properties": {"work of separation": {"bar": "missed, with an error in a change of 1.18 J/m², against a bar of 0.45 and 1.44 for predicting no change", "least_change_taken_as_resolved": "1.45 J/m²"}, "contact potential": {"bar": "missed, with an error in a change of 0.41 eV, against a bar of 0.30 and 0.82 for predicting no change", "least_change_taken_as_resolved": "0.45 eV"}}}, "warnings": ["BaNbO₃ is taken to have no magnetic order, and so has no spin here, whether or not r²SCAN would give it a moment.", "Nothing tests how far the two crystals would react in time, or whether this interface could be grown. Other faces, endings or oxygen contents can give very different values."], "caution": "Some of these results are doubtful; see the notes after them.", "substrate": {"formula": "BaNbO3", "space_group": "Pm-3m", "lattice_lengths_A": [4.087, 4.087, 4.087], "face": "(110)", "cells_in_the_ending": 1, "outer_planes_before_relaxing": "O, BaNbO at 1.4 Å, O₂ at 2.9 Å (the cut goes through a plane of O₂, and leaves it partly filled, with O)", "on_the_relaxed_bare_face": "each element's outermost atom lies at a depth of 0.0 Å for O, 1.1 Å for Ba and 1.2 Å for Nb", "bare_work_function_eV": 3.05}, "film": {"formula": "LaSn3", "space_group": "Pm-3m", "lattice_lengths_A": [4.781, 4.781, 4.781], "face": "(110)", "cells_in_the_ending": 1, "outer_planes_before_relaxing": "LaSn, Sn₂ at 1.7 Å", "on_the_relaxed_bare_face": "each element's outermost atom lies at a depth of 0.0 Å for Sn and 0.3 Å for La", "note": "The lattice lengths are the unstrained crystal's, and the bare levels the strained film's.", "bare_work_function_eV": 3.33}, "fit": "3 cells of LaSn₃(110) on 4 of BaNbO₃(110), with [1-11] along [001], in 94.5 Å² and 128 atoms; the film is strained by −1.3% and −1.3% in the plane and +1.4% along its normal", "values": {"work_of_separation_J_per_m2": 1.15, "shortest_distance_across_A": 2.3, "contact_potential_eV": 0.28}, "standard_errors": {}, "definitions": {"work_of_separation_J_per_m2": "The energy to part the interface into two relaxed slabs, with the film still strained.", "shortest_distance_across_A": "The shortest distance between an atom of the substrate and one of the film.", "contact_potential_eV": "The film's work function less the substrate's, on the bare faces that join."}, "search": ["the learned potential PET-MAD, with D3's dispersion, relaxed 32 placings of 3 pairs of endings, and has a work of separation of 1.19 J/m² for this one", "BaNbO₃ ends, before relaxing and in one cell of its face, in O, BaNbO at 1.4 Å, O₂ at 2.9 Å (the cut goes through a plane of O₂, and leaves it partly filled, with O)", "LaSn₃ ends, before relaxing and in one cell of its face, in LaSn, Sn₂ at 1.7 Å"], "other_endings": ["in the same DFT with LaSn₃ ending in Sn, LaSn at 1.7 Å (the cut goes through a plane of Sn₂, and leaves it partly filled, with Sn), which ranks 0.12 J/m² behind: contact potential +1.09 eV and work of separation 1.05 J/m², with a bare work function of 4.14 eV for LaSn₃ and Sn–O nearest across (its joined cell's furthest atom, of Sn, moved 2.91 Å; less sure, for a rearranged joined cell)", "in the same DFT with LaSn₃ ending in Sn₂, LaSn at 1.7 Å, which ranks 0.22 J/m² behind: contact potential +1.23 eV and work of separation 0.94 J/m², with a bare work function of 4.28 eV for LaSn₃ and La–O nearest across (its joined cell's furthest atom, of Sn, moved 1.23 Å; less sure, for a rearranged joined cell)"], "bonding": "shortest distance across 2.30 Å (La–O, the film's atom first); contacts within 1.17 times their covalent radii and 0.7 Å of both atoms' shortest: La–O 3.2 per nm² at 2.30–2.44 Å, Sn–Nb 1.1 per nm² at 3.17 Å, Sn–Ba 4.2 per nm² at 3.24–3.79 Å", "structure": {"cell_A": [[8.174, 0.0, 0.0], [0.0, 11.56, 0.0], [0.0, 0.0, 38.4]], "symbols": "O Ba Nb O O O Ba Nb O O O Ba Nb O O O Ba Nb O O O Ba Nb O O O Ba Nb O O O Ba Nb O O O Ba Nb O O O Ba Nb O O O Ba Nb O O O Ba Nb O O O Ba Nb O O O Ba Nb O O O Ba Nb O O O Ba Nb O O O Ba Nb O O Sn Sn La Sn Sn Sn La Sn Sn Sn La Sn Sn Sn La Sn Sn Sn La Sn Sn Sn La Sn Sn Sn La Sn Sn Sn La Sn Sn Sn La Sn Sn Sn La Sn Sn Sn La Sn Sn Sn La Sn", "substrate_atoms": 80, "positions_from_the_learned_potential_A": [[2.04, 1.56, 6.78], [8.17, 2.95, 7.85], [2.04, 0.18, 7.98], [0.0, 11.55, 8.01], [2.04, 4.27, 9.38], [2.04, 1.36, 9.55], [8.17, 11.53, 10.87], [2.04, 2.89, 10.87], [0.0, 2.89, 10.87], [2.04, 1.44, 12.33], [2.04, 4.34, 12.33], [8.17, 2.86, 13.76], [2.05, 11.55, 13.78], [8.17, 0.02, 13.79], [2.07, 4.35, 15.24], [2.08, 1.46, 15.24], [8.17, 0.04, 16.7], [2.06, 2.84, 16.65], [0.03, 2.88, 16.62], [2.25, 1.83, 18.23], [2.04, 7.34, 6.78], [8.17, 8.73, 7.85], [2.04, 5.96, 7.98], [0.0, 5.77, 8.01], [2.04, 10.05, 9.38], [2.04, 7.14, 9.55], [8.17, 5.75, 10.87], [2.04, 8.67, 10.87], [0.0, 8.67, 10.87], [2.04, 7.22, 12.33], [2.04, 10.12, 12.33], [8.16, 8.67, 13.76], [2.06, 5.78, 13.78], [0.0, 5.77, 13.74], [2.02, 10.09, 15.17], [2.05, 7.21, 15.23], [8.13, 5.76, 16.44], [2.02, 8.68, 16.67], [8.14, 8.6, 16.55], [1.88, 10.19, 17.9], [6.13, 1.56, 6.78], [4.09, 2.95, 7.85], [6.13, 0.18, 7.98], [4.09, 11.55, 8.01], [6.13, 4.27, 9.38], [6.13, 1.36, 9.55], [4.08, 11.53, 10.87], [6.13, 2.89, 10.87], [4.09, 2.89, 10.87], [6.13, 1.44, 12.33], [6.13, 4.34, 12.33], [4.1, 2.86, 13.8], [6.12, 0.01, 13.81], [4.09, 0.0, 13.78], [6.14, 4.26, 15.17], [6.11, 1.4, 15.32], [4.04, 11.52, 16.97], [6.16, 3.0, 16.74], [4.14, 2.96, 16.68], [6.24, 4.48, 17.99], [6.13, 7.34, 6.78], [4.09, 8.73, 7.85], [6.13, 5.96, 7.98], [4.09, 5.77, 8.01], [6.13, 10.05, 9.38], [6.13, 7.14, 9.55], [4.08, 5.75, 10.87], [6.13, 8.67, 10.87], [4.09, 8.67, 10.87], [6.13, 7.22, 12.33], [6.13, 10.12, 12.33], [4.08, 8.67, 13.78], [6.12, 5.77, 13.76], [4.09, 5.77, 13.76], [6.14, 10.03, 15.12], [6.08, 7.17, 15.24], [4.16, 5.78, 16.69], [6.12, 8.78, 16.68], [4.05, 8.71, 16.57], [6.19, 10.2, 17.82], [6.43, 3.24, 31.6], [1.37, 1.05, 31.62], [6.62, 0.22, 30.03], [3.89, 2.15, 30.18], [1.14, 1.2, 28.35], [6.64, 3.09, 28.35], [3.89, 2.15, 26.71], [6.62, 0.22, 26.71], [6.61, 3.12, 25.0], [1.16, 1.19, 25.0], [6.55, 0.13, 23.35], [3.9, 2.14, 23.35], [0.98, 1.25, 21.68], [6.57, 3.0, 21.74], [3.58, 2.39, 20.06], [6.55, 0.8, 19.72], [0.98, 7.09, 31.6], [4.09, 4.91, 31.62], [1.17, 4.07, 30.03], [6.61, 6.0, 30.18], [3.87, 5.05, 28.35], [1.2, 6.95, 28.35], [6.61, 6.0, 26.71], [1.17, 4.08, 26.71], [1.16, 6.97, 25.0], [3.89, 5.04, 25.0], [1.16, 4.09, 23.42], [6.53, 6.01, 23.36], [3.66, 5.44, 21.18], [1.14, 6.98, 21.8], [6.74, 5.7, 20.02], [1.76, 6.58, 18.96], [3.71, 10.94, 31.6], [6.82, 8.76, 31.62], [3.89, 7.93, 30.03], [1.16, 9.85, 30.18], [6.59, 8.91, 28.35], [3.92, 10.8, 28.35], [1.16, 9.86, 26.71], [3.89, 7.93, 26.71], [3.88, 10.82, 25.0], [6.61, 8.89, 25.0], [3.9, 8.01, 23.33], [1.21, 9.95, 23.38], [6.69, 8.79, 21.68], [4.23, 10.77, 21.05], [1.22, 9.87, 20.09], [4.4, 8.01, 19.61]], "relaxed_positions_A": [[2.04, 1.56, 6.78], [8.17, 2.95, 7.85], [2.04, 0.18, 7.98], [0.0, 11.55, 8.01], [2.04, 4.27, 9.38], [2.04, 1.36, 9.55], [8.17, 11.53, 10.87], [2.04, 2.89, 10.87], [0.0, 2.89, 10.87], [2.04, 1.44, 12.33], [2.04, 4.34, 12.33], [8.17, 2.86, 13.75], [2.05, 11.53, 13.77], [8.17, 0.02, 13.78], [2.06, 4.33, 15.26], [2.1, 1.44, 15.25], [8.18, 0.04, 16.7], [2.04, 2.82, 16.63], [0.03, 2.88, 16.65], [2.24, 1.77, 18.19], [2.04, 7.34, 6.78], [8.17, 8.73, 7.85], [2.04, 5.96, 7.98], [0.0, 5.77, 8.01], [2.04, 10.05, 9.38], [2.04, 7.14, 9.55], [8.17, 5.75, 10.87], [2.04, 8.67, 10.87], [0.0, 8.67, 10.87], [2.04, 7.22, 12.33], [2.04, 10.12, 12.33], [8.16, 8.68, 13.75], [2.06, 5.77, 13.75], [0.0, 5.77, 13.73], [2.01, 10.07, 15.16], [2.05, 7.19, 15.21], [8.12, 5.77, 16.45], [2.02, 8.67, 16.66], [8.13, 8.55, 16.54], [1.9, 10.15, 17.89], [6.13, 1.56, 6.78], [4.09, 2.95, 7.85], [6.13, 0.18, 7.98], [4.09, 11.55, 8.01], [6.13, 4.27, 9.38], [6.13, 1.36, 9.55], [4.08, 11.53, 10.87], [6.13, 2.89, 10.87], [4.09, 2.89, 10.87], [6.13, 1.44, 12.33], [6.13, 4.34, 12.33], [4.1, 2.85, 13.8], [6.12, 0.01, 13.8], [4.09, -0.01, 13.78], [6.14, 4.22, 15.17], [6.11, 1.39, 15.33], [4.05, 11.52, 16.9], [6.16, 3.02, 16.71], [4.15, 2.95, 16.72], [6.24, 4.47, 18.01], [6.13, 7.34, 6.78], [4.09, 8.73, 7.85], [6.13, 5.96, 7.98], [4.09, 5.77, 8.01], [6.13, 10.05, 9.38], [6.13, 7.14, 9.55], [4.08, 5.75, 10.87], [6.13, 8.67, 10.87], [4.09, 8.67, 10.87], [6.13, 7.22, 12.33], [6.13, 10.12, 12.33], [4.08, 8.67, 13.76], [6.12, 5.77, 13.73], [4.08, 5.76, 13.75], [6.14, 10.02, 15.1], [6.09, 7.13, 15.24], [4.16, 5.77, 16.65], [6.12, 8.79, 16.67], [4.05, 8.66, 16.54], [6.17, 10.17, 17.83], [6.46, 3.27, 31.63], [1.39, 1.08, 31.65], [6.64, 0.25, 30.06], [3.92, 2.18, 30.2], [1.17, 1.23, 28.38], [6.67, 3.13, 28.37], [3.91, 2.18, 26.74], [6.64, 0.25, 26.74], [6.64, 3.15, 25.02], [1.19, 1.22, 25.03], [6.62, 0.16, 23.41], [3.91, 2.15, 23.34], [1.02, 1.28, 21.63], [6.58, 3.02, 21.73], [3.61, 2.43, 19.96], [6.56, 0.78, 19.76], [1.01, 7.12, 31.63], [4.12, 4.94, 31.65], [1.19, 4.1, 30.06], [6.64, 6.03, 30.2], [3.89, 5.09, 28.38], [1.22, 6.98, 28.37], [6.64, 6.03, 26.74], [1.19, 4.11, 26.74], [1.19, 7.0, 25.02], [3.91, 5.07, 25.03], [1.19, 4.11, 23.44], [6.57, 6.03, 23.39], [3.74, 5.37, 21.38], [1.15, 6.98, 21.84], [6.76, 5.72, 20.04], [1.81, 6.53, 18.99], [3.73, 10.97, 31.63], [6.84, 8.79, 31.65], [3.92, 7.96, 30.06], [1.19, 9.88, 30.2], [6.62, 8.94, 28.38], [3.95, 10.83, 28.37], [1.19, 9.89, 26.74], [3.92, 7.96, 26.74], [3.91, 10.85, 25.02], [6.64, 8.92, 25.03], [3.94, 8.04, 23.37], [1.25, 9.97, 23.39], [6.72, 8.83, 21.67], [4.2, 10.85, 21.21], [1.27, 9.82, 20.08], [4.42, 7.98, 19.72]], "largest_force_eV_per_A": 0.041}, "notes_on_the_results": {"warnings": ["The joined cell has rearranged, moving an atom of O in BaNbO₃ by 2.6 Å and an atom of Sn in LaSn₃ by 2.7 Å, and another search could end elsewhere."]}, "run_times": ["structure search with the learned potential PET-MAD and D3 (128 atoms): 314 s on 16 vCPUs (AMD EPYC).", "r²SCAN+rVV10 relaxation of a slab in our DFT code, 7 runs (48 to 128 atoms): 60 to 798 s each on 16 vCPUs (Intel Xeon).", "r²SCAN+rVV10 single point of a slab in our DFT code, 7 runs (48 to 128 atoms): 49 to 451 s each on 16 vCPUs (Intel Xeon)."]}